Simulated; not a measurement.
{"formula": "W2OF8", "space_group": "P2/c", "property": "band gap", "method": {"name": "HSE06, without phonons or spin–orbit coupling", "program": "dft", "known_error": "In our one test on a magnet of a 4d or 5d metal HSE06's gap was about 2 eV wider than the measured one, and in 44 magnetic insulators of 3d metals it missed by 0.7 eV on average."}, "notes": ["Whether the gap is direct is judged in the zone of the magnetic cell, which is twice as large as the crystal's primitive cell and folds its bands.", "Spin–orbit coupling, which is left out, may change this gap.", "An atomic sphere holds only a third to three quarters of a 4d or 5d ion's spin.", "The remaining notes are on the crystal's structure and ground state.", "The magnetic orders were compared without spin–orbit coupling, which is strong on W, and can change which is lowest.", "r²SCAN+U+rVV10 can choose the wrong magnetic order, or give one to a crystal that really has none."], "caution": "The crystal's structure or ground state is in some doubt; see the notes after the results.", "structure": {"cell": {"a": 8.161, "b": 4.956, "c": 15.632, "beta": 108.61}, "sites": [["W", "4g", 0.0104, 0.0553, 0.1544], ["W", "4g", 0.4052, 0.2386, 0.6195], ["O", "4g", 0.2046, 0.0955, 0.6185], ["F", "2e", 0, 0.7675, 0.25], ["F", "2f", 0.5, 0.9088, 0.25], ["F", "4g", 0.0271, 0.3859, 0.1016], ["F", "4g", 0.152, 0.1181, 0.9411], ["F", "4g", 0.1627, 0.1863, 0.2796], ["F", "4g", 0.3381, 0.3866, 0.5076], ["F", "4g", 0.3669, 0.5496, 0.6757], ["F", "4g", 0.365, 0.3569, 0.8488], ["F", "4g", 0.4883, 0.0776, 0.0862]], "relaxed_in": "r²SCAN+U+rVV10 (U = 3 eV on W)", "starting_structure": "a calculated one from the Materials Project"}, "values": {"band_gap_eV": 2.07, "gap_type": "direct", "least_direct_gap_eV": 2.07, "band_gap_with_spin_orbit_eV": null, "sizes_of_the_largest_moments_within_atomic_spheres_μB": {"W": 0.72}}, "ground_state": {"method": "r²SCAN+U+rVV10", "program": "dft", "energy_above_hull_meV_per_atom": 55, "band_gap_eV": 2.04, "band_gap_with_spin_orbit_eV": 1.9, "magnetic_order": "antiferromagnetic"}, "notes_on_the_results": {"notes": ["HSE06 with spin–orbit coupling isn't set up here for magnets. The change that the coupling makes in r²SCAN+U+rVV10 would leave a gap of 1.93 eV, but what it does to this partly filled shell there needn't hold in HSE06.", "The remaining notes are on the crystal's structure and ground state.", "The crystal's relaxation moved far from the starting structure.", "A U works against bonds between atoms of Mo or W, and favours moments in their place. In this crystal, atoms of Mo or W have moments, and their polyhedra share edges or faces. Not all such neighbours really bond. But if these do, their moments, their couplings and the gap may be false, and a form with shorter bonds may be more stable. An oxide may also seem much more stable than it is: of 36 with such moments, the U lowered the energy above the hull in 28, and by over 100 meV per atom in 11.", "The ground state's band edges weren't searched for again with spin–orbit coupling, so its gap with that may be too wide.", "The gap in r²SCAN+U+rVV10 may be too narrow, but a U on Mo or W can also open a gap in a crystal that is really a metal."]}, "run_times": {"this_property": ["HSE06 single point, 2 runs (88 atoms, 4 k-points, spin-polarised): 1.9 min each on 32 vCPUs (Intel Xeon).", "PBEsol+U single point, 2 runs (88 atoms, 4 k-points, spin-polarised): 14 to 17 s each on 16 vCPUs (Intel Xeon).", "PBEsol+U search for the lowest filling of the orbitals (88 atoms, 4 k-points, spin-polarised, light settings): 12 min on 16 vCPUs (Intel Xeon).", "Together these used 5.4 vCPU-hours."]}}